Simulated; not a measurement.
{"title": "the first reaction of F₂ near the Si–Ge dimer bond of (*GeH)(*Si)₂SiH, on Si₀.₅Ge₀.₅(100)-(2×1), with one H on each dimer atom, at site 6", "sort": "an etchant's first reaction at a bond", "process": "chemical etching, by neutral molecules or atoms in a vacuum, with no ions, light or solvent", "equation": "the surface + F₂(g) → F (on a further Ge50 and a further Si53) + F (on the site's own Si55), with the surface's Ge50–Si53 parted", "notation": "A star marks an atom that is bound to the rest of the solid, a dot a dangling bond, and (g) one molecule or atom in the gas.", "surface": "Si₀.₅Ge₀.₅(100)-(2×1), with one H on each dimer atom.", "molecules": ["F₂, fluorine"], "method": {"slab": "The slab was cut from the bulk crystal, with 7 atomic layers and an H-capped back. The lowest 2 layers and their H are held. For this record DFT relaxed all but the 32 held atoms of the slab's 80 (Ge₂₈Si₂₈H₂₄), in a periodic cell of 11.07 by 11.07 Å at 90° (1.22 nm²) that is 25 Å high. The cell's sides and the held atoms' places were set beforehand, with our DFT code, another plane-wave PAW code.", "dft": "Plane-wave PAW DFT in VASP 6.6.1, with a cutoff of 500 eV, a 2×2 mesh of k-points shifted from Γ by 0.5 and 0.5 of a step, Gaussian smearing of 0.01 eV and a dipole correction. Each gas is one molecule in a box, at the same cutoff. The PAW datasets are VASP's F_GW_new, Ge_GW, Ge_d, H_GW and Si, whose projectors are applied in real space on slabs. Of an element's two, the one with the d shell as valence is for its atoms in the bonds that the search named, those that leave, those bound to N, O or F before the step, and a gas's. Structures were converged on r²SCAN+rVV10's own forces, to 0.03 eV/Å unless a doubt says otherwise, by our optimiser, in which a learned potential only chooses the next point. Each energy is then a single point from a fresh start, with its total moment held at a whole number. Where a closed shell on a slab had orbitals that polarise easily, or a narrow gap, a start with opposed moments was tried too, and a triplet if that won, if the gap was narrow or, in r²SCAN+rVV10, if one atom had filled and empty levels close together. A molecule with a small gap was tried at other total moments. Other methods began from r²SCAN+rVV10's moments, and on a slab kept an open shell's total. The lowest state is given, and that search can miss a lower one. The values in HSE06-D3(BJ), rev-vdW-DF2 and RPBE are such single points on r²SCAN+rVV10's structures, and not those methods' own minima or saddles. RPBE has no dispersion term, so can put a state that dispersion binds, as it does a large adsorbed molecule, far too high. Short launches in RPBE start each run, seed its spins, and print the charges of r²SCAN+rVV10's orbitals, which they then hold still. Their energies and forces, of which VASP can warn, aren't used. HSE06's exact exchange is on VASP's coarser grid (PRECFOCK = Fast), which by an estimate puts about 1% of such cases off by 0.02 to 0.05 eV, or over 10% of a small value.", "search": "Paths were searched with the potential PET-MAD (PET-MAD-S 1.6, learned from r²SCAN without spin), with D3(BJ) added. From 3 choices of reacting atoms it relaxed 80 poses with the bonds half made, tried to climb from 16 of them to saddles, and drove the bonds from 10 other starts, and found 10 paths, repeats included. The choices were of these sorts: end on; side on. One of the lowest paths was then tried in DFT. A lower path, or another reaction altogether, may exist. Any barrier between the gas and the path's start wasn't searched for in DFT. Beside those counts, a second search from 40 new starts, with another learned potential, offered DFT no further path. Paths that begin after some other reaction were refused.", "zero_point_terms": "They are harmonic, from the vibrations of 8 atoms at and around the reacting bonds, with all the others held. DFT's are from central differences of 0.03 Å, which soften the turning of an X–H, so that a free H₂'s or HF's reads up to about 200i cm⁻¹. "}, "known_errors": ["Where 17 saddles from the same search were set against experiments, mostly for small molecules on silicon and metals, r²SCAN+rVV10's energy from the gas was off by 0.38 eV on average (70% of their mean size), and too low in 16. Against seven measured activation energies of eliminations from silanes, halodisilanes and germanes in the gas, r²SCAN+rVV10 with zero-point terms was off by 0.18 eV on average (8%), and missed our mark on the changes between like reactions (0.28 eV off, or about 100% of their mean size). On those molecules ωB97M-V (7%) and CCSD(T) (5%) met our marks. The highest step of one atom's removal didn't predict the measured activation energies of eight whole etches of Si and SiO₂, and missed our mark. Three of those, all by halogens or their atoms, had a stage for which no path to a stable product was found, and the other five were off by 0.8 eV on average (about 80%). These checks, and any counts of repeated searches, are from calculations in our DFT code, another code. The quickest 26 of 28 steps that were searched afresh in both codes had the same sort of outcome, though in one a search found only a part of the path. Their r²SCAN+rVV10 barriers and other energies differed by a mean 0.018 eV (under 2%), and by at most 0.05 eV but for two reaction energies (0.13 and 0.28 eV), whose searches probably found different products. The other 2 weren't compared.", "In a random 44 steps with a whole barrier, a harder search from another seed moved that by a mean 0.04 eV (3%), and lowered no highest saddle by over 0.05 eV, but in two it found only a barrier 0.3 or 0.5 eV (5 or 48%) higher. Of eight with a partial or stray path, it lowered one by 1.05 eV (75% of those barriers' mean). Of 11 with no barrier, it gave a saddle in one. ", "Energies are electronic ones, extrapolated to no smearing, with no zero-point, thermal or entropy terms and no spin–orbit coupling. They hold for this slab and coverage, and the slab's size wasn't varied for this case.", "Only this bond was searched, so the etchant may react more easily at another. "], "doubts": ["The alloy is one random arrangement, with each layer half Ge and every dimer Si–Ge, whereas Ge gathers at a real face.", "Some of these results are doubtful; see the notes after them."], "reacting_bonds": {"mechanism_searched": "A search for the cleavage of just this bond found no path from the whole etchant and surface. So this one asked only for one F–F bond's parting beside it, and the equation tells what followed.", "how_the_search_began": "end on", "bonds_to_break": ["F81–F82"], "pairs_that_the_search_drew_together": ["Si55–F81"]}, "outcome": "No barrier was found along this path. DFT followed it downhill to the reacted state. It starts 0.17 eV below the reactants apart, with the gas's nearest atom 2.2 Å from one of the surface's.", "values": [{"quantity": "barrier from the path's start to its end", "definition": "No saddle was found, in r²SCAN+rVV10. The other methods didn't test that.", "eV": {"r²SCAN+rVV10": 0.0}}, {"quantity": "reaction energy", "definition": "The energy of the path's end less that of the reactants apart. It's negative where the step releases energy. The product is the minimum in which this path ends, and may not be the lowest.", "eV": {"r²SCAN+rVV10": -5.92, "HSE06-D3(BJ)": -5.66, "rev-vdW-DF2": -5.74, "RPBE": -5.14}, "agreement": "The slab's 3 methods with dispersion agree on the sign, and span 0.26 eV, or 4% of r²SCAN+rVV10's value. RPBE, without dispersion, has the same sign as r²SCAN+rVV10.", "zero_point_term_to_add_eV": {"r²SCAN+rVV10": 0.05}}], "states": {"about": "All of these are r²SCAN+rVV10's, unless a key names another method. An atom's number is its place in the cell, and a bonded neighbour is any atom within about 1.3 times the sum of the covalent radii, which at a saddle can be a mere contact. Energies count from the surface before the step, with any arriving gas far away. Stiff vibrations are the harmonic ones above 1300 cm⁻¹, of the atoms around the reacting bonds alone. A slab's gap and edges are those of the whole thin slab at its k-points, surface states and underside included, so they aren't the material's own. Those points omit Γ, so they can overstate even the slab's gap, and serve only to compare states. Where a molecule has no bound empty level, its LUMO is a state of its box. The dipole is the whole cell's, and is positive where its positive end is on top. Bader's charges are left out where their basins were doubtful, and on a slab with covalent bonds between like atoms, where their signs can mislead. Hirshfeld's are on another scale, and are usually several times smaller. ", "in_order": [{"state": "the surface before the step", "is": "a minimum", "stiff_vibrations_per_cm": [2058, 2155], "bonded_neighbours_Å": {"Si55": "H79 1.49, Si47 2.35, Si48 2.36, Ge54 2.46"}, "hirshfeld_charges_e": {"Si55": 0.07}, "gap_eV": {"r²SCAN+rVV10": 1.68, "HSE06-D3(BJ)": 2.07}, "band_edges_from_the_vacuum_eV": {"r²SCAN+rVV10": {"highest_filled": -5.06, "lowest_empty": -3.38}, "HSE06-D3(BJ)": {"highest_filled": -5.26, "lowest_empty": -3.19}}, "dipole_e_Å": 0.01}, {"state": "the arriving gas", "is": "a molecule of F₂", "lengths_Å": {"F81–F82": 1.4}, "bonded_neighbours_Å": {"F81": "F82 1.40", "F82": "F81 1.40"}, "hirshfeld_charges_e": {"F81": 0.0, "F82": 0.0}, "homo_lumo_gap_eV": {"r²SCAN+rVV10": 4.66, "HSE06-D3(BJ)": 7.13}}, {"state": "the path's start", "is": "no minimum, but the point from which DFT's free relaxation began, as the potential's search placed it", "energy_eV": -0.17, "lengths_Å": {"F81–F82": 1.48, "Si55–F81": 3.32}}, {"state": "the path's end", "is": "a minimum", "energy_eV": -5.92, "lengths_Å": {"F81–F82": 2.82, "Si55–F81": 1.69}, "stiff_vibrations_per_cm": [2052, 2149], "bonded_neighbours_Å": {"Si55": "H79 1.49, F81 1.69, Si47 2.36, Si48 2.65, Ge54 2.46", "F81": "Si55 1.69", "F82": "Si53 1.70, Ge50 2.12"}, "hirshfeld_charges_e": {"Si55": 0.15, "F81": -0.23, "F82": -0.11}, "gap_eV": {"r²SCAN+rVV10": 1.07, "HSE06-D3(BJ)": 1.52}, "dipole_e_Å": -0.14, "other_bonds_since_the_reactants": "Ge50–F82 and Si53–F82 formed, and Ge50–Si53 parted"}]}, "structures": {"about": "Positions in Å of the reacting groups and the atoms that hold them, with the vacuum along +z. The minima and saddles are r²SCAN+rVV10's. The slab is periodic in its plane, so two bonded atoms may be printed a cell apart.", "the path's start": "Si47 -1.28 9.60 13.94; Si48 1.46 12.35 13.85; Ge50 -2.27 7.78 15.16; Si53 -0.54 6.05 15.17; Ge54 2.27 8.87 15.15; Si55 0.51 10.58 15.11; H79 0.17 10.99 16.51; F81 -0.35 9.59 18.16; F82 -0.72 8.77 19.34", "the path's end": "Si47 -1.25 9.75 13.94; Si48 1.34 12.17 13.92; Ge50 -2.74 8.24 15.01; Si53 -0.21 5.72 15.17; Ge54 2.35 8.88 15.20; Si55 0.39 10.32 15.55; H79 0.29 11.44 16.53; F81 -0.20 9.14 16.62; F82 -1.42 6.75 15.76"}, "notes_on_the_results": {"doubts": ["By the path's end, Ge50–Si53 parted too. The search didn't ask for that, and the energies include it."]}, "run_times": ["search for the step's paths with the learned potential PET-MAD and D3(BJ), 2 runs (82 atoms): 539 to 5,102 s each on 16 vCPUs (AMD EPYC).", "starts for a second search with the learned potential PET-MAD and D3(BJ), 2 runs (82 atoms): 191 to 250 s each on 8 vCPUs (AMD EPYC, Intel Xeon).", "searches for saddles and their ends with a learned potential, and not DFT, 2 runs (82 atoms): 126 to 153 s each on one shared H100.", "r²SCAN+rVV10 relaxation in VASP, with the learned potential PET-MAD choosing the steps, 4 runs (80 to 82 atoms): 278 to 728 s each on 32 vCPUs (AMD EPYC).", "r²SCAN+rVV10 single point in VASP, after a rough start in RPBE, 6 runs (80 to 82 atoms): 232 to 6,203 s each on 32 vCPUs (AMD EPYC).", "r²SCAN+rVV10 relaxation of a molecule in VASP, with the learned potential PET-MAD choosing the steps (2 atoms): 123 s on 8 vCPUs (AMD EPYC).", "r²SCAN+rVV10 single point of a molecule in VASP, after a rough start in RPBE (2 atoms): 95 s on 8 vCPUs (AMD EPYC).", "r²SCAN+rVV10 search for saddles and their ends in VASP, with the learned potential PET-MAD choosing the steps, 2 runs (82 atoms): 8,783 to 86,675 s each on 32 vCPUs (AMD EPYC, Intel Xeon).", "search for the lowest product with the learned potential PET-MAD and D3(BJ) (82 atoms): 206 s on 16 vCPUs (AMD EPYC).", "rev-vdW-DF2 single point of a molecule in VASP, after a rough start in RPBE (2 atoms): 82 s on 8 vCPUs (AMD EPYC).", "RPBE single point of a molecule in VASP, after a rough start in RPBE (2 atoms): 48 s on 8 vCPUs (AMD EPYC).", "HSE06-D3(BJ) single point of a molecule in VASP, after a rough start in RPBE (2 atoms): 30 s on 8 vCPUs (AMD EPYC).", "rev-vdW-DF2 single point in VASP, after a rough start in RPBE, 3 runs (80 to 82 atoms): 262 to 341 s each on 16 vCPUs (AMD EPYC, Intel Xeon).", "RPBE single point in VASP, after a rough start in RPBE, 3 runs (80 to 82 atoms): 142 to 266 s each on 16 vCPUs (AMD EPYC).", "HSE06-D3(BJ) single point in VASP, after a rough start in RPBE, 3 runs (80 to 82 atoms): 551 to 1,075 s each on 32 vCPUs (AMD EPYC).", "r²SCAN+rVV10 force constants by finite differences in VASP, 4 runs (80 to 82 atoms): 2,756 to 4,827 s each on 32 vCPUs (AMD EPYC).", "r²SCAN+rVV10 force constants by finite differences in VASP (2 atoms): 323 s on 8 vCPUs (AMD EPYC).", "search for open lines to the bond with the learned potential PET-MAD and D3(BJ) (82 atoms): 565 s on 16 vCPUs (AMD EPYC).", "r²SCAN+rVV10 search for a direct attack in VASP, with the learned potential PET-MAD choosing the steps, 2 runs (82 atoms): 3,745 to 8,622 s each on 32 vCPUs (AMD EPYC).", "search for an intact product with the learned potential PET-MAD and D3(BJ) (82 atoms): 295 s on 16 vCPUs (AMD EPYC)."]}